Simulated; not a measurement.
{"formula": "CaGa2As2", "space_group": "P6_3/mmc", "property": "point defect", "of": {"defect": "S on As's site"}, "method": {"name": "DD-RSH-CAM supercell at one k-point, with the atoms held where r²SCAN left them after a search in PBEsol, and corrected for its size", "program": "VASP 6.6.1, with our DFT code for the band gap and the permittivities, and pydefect 0.10.1 for the correction", "known_error": "Seventeen donors' levels were 0.19 eV from measured ones on average, but the six deeper than 0.1 eV were 0.4 off and the worst 1.7."}, "notes": ["Only the nearest neighbours are listed, so longer bonds may be left out."], "caution": "Some of these results are doubtful; see the notes after them.", "structure": {"cell": {"a": 3.975, "c": 16.729}, "sites": [["Ca", "2a", 0, 0, 0], ["Ga", "4f", "1/3", "2/3", 0.1769], ["As", "4f", "1/3", "2/3", 0.6153]], "relaxed_in": "r²SCAN", "starting_structure": "a guess, made by putting other elements into another crystal's structure, and relaxing or resizing it with learned potentials"}, "values": {"host_band_gap_eV": 0.49}, "ground_state": {"method": "r²SCAN", "program": "our DFT code", "energy_above_hull_meV_per_atom": 0, "magnetic_order": "none"}, "notes_on_the_results": {"notes": ["Those differ slightly, which adds to the error of any difference between the runs, and can by itself fail a check.", "Charges from +1 to −1 were calculated, in a supercell of 70 atoms whose images lie 10.5 Å apart. There, at one mean-value k-point, away from Γ, VASP relaxed twelve defect structures with PBEsol, and then, with r²SCAN, the best at each charge that the defect held. A relaxation stops, often at its first step in the second functional, once it is predicted to gain under 4 meV more in the first or 8 meV in the second, and that gain is counted. One that runs out of steps may have up to 50 meV left. The size correction (after Kumagai and Oba) uses a static permittivity of 16 to 20 by axis, from our DFT code's perturbation theory with r²SCAN. That functional gives this crystal a direct gap of only 0.44 eV, so the permittivity is a rough one, from a coarse k-mesh that avoids the points of high symmetry.", "VASP then ran DD-RSH-CAM on two of the defect's structures and on the perfect cell, with the atoms held. Those are the states that were stable in r²SCAN or might become so, and the hybrid hasn't tested any other charge. The valence-band top is the perfect cell's highest level, moved by r²SCAN's step from its k-point to the true top, and the gap of 0.5 eV is DD-RSH-CAM's by our DFT code. DD-RSH-CAM's share of exact exchange falls from 100% at short range to 8% at long range, which is the inverse of the crystal's electronic permittivity, and is half way between at 0.4 Å.", "As the Fermi level rises through the gap, the defect's charge seems to go from +1 to −1. (+1/−1) isn't settled: at a charge of 0, the search for a trapped electron found only one that has at most a quarter of its orbital on any one atom, and whose depth this method can't give. Whatever that state's energy, the charges +1 and −1 cross 0.42 eV above the valence-band top and 0.07 eV below the conduction-band bottom, so the donor level is at least that deep. The charge of −1 may not be stable at all, since the state at a charge of 0 may lie lower.", "Counting from the valence-band top, the study from r²SCAN's energies, in HSE06's gap of 0.5 eV, has (+1/−1) unsettled at 0.34 eV. Not all of that study's levels are settled.", "At a charge of +1, it has 3 Ga at 2.55 to 2.58 Å and 3 Ca at 2.99 Å, where As had 3 Ga at 2.52 Å and 3 Ca at 3.00 Å. At a charge of −1, it has 2 Ga at 2.45 to 2.48 Å and 3 Ca at 2.79 to 2.92 Å, where As had 3 Ga at 2.52 Å and 3 Ca at 3.00 Å (of which 1 Ga is now 4.36 Å away), and one Ga atom has moved 1.6 Å away from the defect's site.", "The remaining notes are on the crystal's structure and ground state.", "In r²SCAN, a gap as narrow as this crystal's is often half the real one, or less."]}, "run_times": {"this_property": ["Our DFT code, r²SCAN DFPT permittivity and Born charges with their ground state (10 atoms, 300 k-points, further k-points of its own for the field's response): 73 s on 16 vCPUs (Intel Xeon).", "Our DFT code, RPA@r²SCAN dielectric matrix at one q-point with its ground state (10 atoms, 4 k-points, 955 empty bands, 150 eV screening cutoff): 21 s on 16 vCPUs (Intel Xeon).", "Our DFT code, DD-RSH-CAM single point (10 atoms, 98 k-points): 86 s on 16 vCPUs (Intel Xeon).", "Our DFT code, DD-RSH-CAM's screened stand-in single point with band energies, 2 runs (10 atoms, 98 k-points): 65 s (bands at 1 k-point) and 1.8 min (bands at 3 k-points) on 16 vCPUs (Intel Xeon).", "Our DFT code, r²SCAN single point (10 atoms, 72 k-points): 11 s on 4 vCPUs (Intel Xeon).", "Our DFT code, HSE06 single point with band energies, 2 runs (10 atoms, 98 k-points): 47 s (bands at 1 k-point) and 58 s (bands at 3 k-points) on 16 vCPUs (AMD EPYC).", "Our DFT code, r²SCAN single point with band energies (10 atoms, 128 k-points, bands at 4 k-points): 11 s on 4 vCPUs (Intel Xeon).", "Our DFT code, r²SCAN DFPT permittivity and Born charges with their ground state (10 atoms, 72 k-points): 87 s on 16 vCPUs (AMD EPYC).", "Our DFT code, r²SCAN DFPT Γ-point phonons with their ground state (10 atoms, 72 k-points): 12 min on 16 vCPUs (Intel Xeon).", "pydefect, finite-size charge corrections, 24 runs: 2 to 3 s each on 4 vCPUs, summing to 61 s.", "Its runs, timed or not, include those on the perfect crystal, and the semilocal search for the defect's structures."]}}